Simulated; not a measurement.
{"conductor": "Rh (fcc)", "boundary": "Σ5 (210)[001] symmetric tilt boundary", "disorientation_deg": 36.9, "guest": "P", "series": ["The resistance that guests add to the Σ5 (210)[001] symmetric tilt boundary of Rh (fcc)", "The resistance that P adds to conductors' grain boundaries"], "method": "Landauer transmission at zero bias between two semi-infinite perfect crystals, from plane-wave PAW DFT in our DFT code, in r²SCAN, PBEsol and LAK (the meta-GGA of Lebeda, Aschebrock and Kümmel), all on one structure. The junction's potential comes from a slab of 60 atoms, with about 15 Å or more of each crystal, k-points that span 38 Å or more, a Gaussian smearing of 0.1 eV and no search for lower electronic states. Each crystal's potential comes from a bulk run of its own. The plane waves fade out smoothly around 450 eV in r²SCAN, 360 eV in PBEsol and 570 eV in LAK. The conductance per area, G, is averaged over the electrons' energies at 300 K, with the atoms at rest, and is summed over 991 inequivalent k-points in r²SCAN, which the program refined. With G₁ and G₂ the perfect crystals' ballistic conductances, the specific resistance is 1/G − (1/G₁ + 1/G₂)/2, a formula that takes the arriving electrons' directions to be randomised. 1 fΩ m² is 10⁻¹⁵ Ω m². Those sizes and methods are of the cell with 6.19 guests per nm². The clean boundary has the same cutoffs, in its own repeat.", "structure_found_by": "The clean boundary is flat, ordered and at 0 K. 1,798 trials on interatomic potentials, ranked by the learned potential PET-MAD, proposed its forms. r²SCAN relaxed the best in a periodic bicrystal, whose boundaries are about 13 Å apart, and this is the lowest that ended soundly, or the simplest that ties with it. It was then set between two perfect crystals at r²SCAN's lattice, which were held at the offset of that bicrystal's grains, and r²SCAN relaxed the 20 Å between them again, in a slab with about 7 Å or more of each. At 1.24 guests per nm², a learned potential proposed the guest's sites, r²SCAN relaxed 6 of them, and the lowest sound one was taken. Each denser cell starts from that site in a smaller repeat, with no new search, so it needn't be the lowest form at its coverage, and whether it would form wasn't calculated. Every cell was relaxed as a bicrystal with guests at one of its two boundaries, whose grains could part and slide, and then between perfect crystals as the clean one was. The guests are an ordered array, and not a random one. The dilute guest had no moment over 0.1 μB, so no cell has spin.", "tests": "On 15 ordered grain boundaries in 11 conductors, 25 Å of each crystal in the slab changed the resistance by at most 0.5%. Relaxing a region about 10 Å thicker around each of those boundaries changed its resistance by at most 2%. As a second code, SIESTA with TBtrans repeated 200 of our smaller ordered boundaries in PBEsol, on the same structures and by the same formula. Of those, 95 had a guest, and 183 were drawn at random. It gave no result on 2 more. Our DFT code's whole resistance differed from SIESTA's by a median 1.3%, and by at most 20%. In seven null tests, in which the guest was the host's own atom in a shaken supercell, the resistance came within 1.5% of the clean boundary's, and our margin for a real change is twice that. Without the refined run, what the guests add in the main method moved by a median 0.2% of the clean boundary's resistance, and by at most 3%, in 51 cells of 19 cases. A null test at copper's coherent twin was then 3.6% off, so without that run the margin is 7% at a boundary that reflects under a tenth.", "lab_check": "We found no usable measurement of what a known amount of an impurity adds to a boundary's resistance. On elemental metals' clean boundaries this method missed its lab check, as in earlier studies, since real polycrystals resisted up to several times as much.", "the_dilute_site": {"about": "In r²SCAN, PBEsol and RPBE, on r²SCAN's structures, scaled to each method's lattice, at a fixed length and at 0 K. A negative energy favours the boundary over the guest's lowest site in the bulk. In 20 tests, twice the area moved such an energy by about 0.04 eV on average (3 to 6% of the mean size), and by 0.2 eV at most. The lab check above isn't of these energies.", "sort": "an added atom", "distance_from_the_boundary's_plane_A": 0.05, "segregation_energy_eV": {"r²SCAN": -1.89, "PBEsol": -1.9, "RPBE": -1.84}}, "by_coverage": [{"guests_per_nm2": 1.24, "guests'_spacing_along_their_rows_and_between_those_A": [8.5, 9.5], "doubts": ["Some of these results are doubtful; see the notes after them."], "results": {"r²SCAN": {"specific_resistance_fOhm_m2": 0.325, "conductance_per_fOhm_m2": 1.333, "perfect_crystal's_ballistic_conductance_per_fOhm_m2": 2.35, "percent_of_channels_reflected": 43.4, "program's_estimate_of_the_k_sum's_error_in_the_conductance_percent": 0.8}, "PBEsol": {"specific_resistance_fOhm_m2": 0.33, "conductance_per_fOhm_m2": 1.32, "perfect_crystal's_ballistic_conductance_per_fOhm_m2": 2.34, "percent_of_channels_reflected": 43.5, "program's_estimate_of_the_k_sum's_error_in_the_conductance_percent": 0.8}, "LAK": {"specific_resistance_fOhm_m2": 0.322, "conductance_per_fOhm_m2": 1.344, "perfect_crystal's_ballistic_conductance_per_fOhm_m2": 2.37, "percent_of_channels_reflected": 43.3, "program's_estimate_of_the_k_sum's_error_in_the_conductance_percent": 0.8}}, "clean_boundary's_specific_resistance_fOhm_m2": {"r²SCAN": 0.309, "PBEsol": 0.317, "LAK": 0.302}, "added_resistance_fOhm_m2": {"r²SCAN": 0.016, "PBEsol": 0.012, "LAK": 0.02}, "added_as_percent_of_the_clean": {"r²SCAN": 5, "PBEsol": 4, "LAK": 7}, "agreement": "All 3 methods with a value have it raise the resistance, by 4% to 7%.", "in_r²SCAN": {"guest's_neighbours_within_1.25_times_its_shortest_bonds_A": {"Rh": [2.23, 2.23, 2.32, 2.41, 2.41, 2.41, 2.41, 2.78, 2.78]}, "widening_over_the_clean_boundary_A": 0.1, "grains'_slide_from_the_start_A": 0.05, "largest_change_in_a_distance_under_3.5_A_from_the_start_A": 0.04, "guest's_Bader_charge_e": 0.11}, "notes_on_the_results": {"doubts": ["In r²SCAN and PBEsol and LAK this cell or the clean one lacks the second, refined self-consistent run, so their difference is less sure.", "In the transmission's longer slab r²SCAN leaves a force of 0.10 eV/Å on a relaxed atom."]}}, {"guests_per_nm2": 3.1, "guests'_spacing_along_their_rows_and_between_those_A": [4.7, 6.9], "doubts": ["Some of these results are doubtful; see the notes after them."], "results": {"r²SCAN": {"specific_resistance_fOhm_m2": 0.389, "conductance_per_fOhm_m2": 1.229, "perfect_crystal's_ballistic_conductance_per_fOhm_m2": 2.36, "percent_of_channels_reflected": 47.8, "program's_estimate_of_the_k_sum's_error_in_the_conductance_percent": 0.8}, "PBEsol": {"specific_resistance_fOhm_m2": 0.387, "conductance_per_fOhm_m2": 1.228, "perfect_crystal's_ballistic_conductance_per_fOhm_m2": 2.34, "percent_of_channels_reflected": 47.6, "program's_estimate_of_the_k_sum's_error_in_the_conductance_percent": 0.8}, "LAK": {"specific_resistance_fOhm_m2": 0.391, "conductance_per_fOhm_m2": 1.231, "perfect_crystal's_ballistic_conductance_per_fOhm_m2": 2.37, "percent_of_channels_reflected": 48.1, "program's_estimate_of_the_k_sum's_error_in_the_conductance_percent": 0.8}}, "clean_boundary's_specific_resistance_fOhm_m2": {"r²SCAN": 0.309, "PBEsol": 0.317, "LAK": 0.302}, "added_resistance_fOhm_m2": {"r²SCAN": 0.08, "PBEsol": 0.07, "LAK": 0.089}, "added_as_percent_of_the_clean": {"r²SCAN": 26, "PBEsol": 22, "LAK": 29}, "agreement": "All 3 methods with a value have it raise the resistance, by 22% to 29%.", "in_r²SCAN": {"guest's_neighbours_within_1.25_times_its_shortest_bonds_A": {"Rh": [2.25, 2.25, 2.32, 2.41, 2.42, 2.42, 2.42, 2.76]}, "widening_over_the_clean_boundary_A": 0.25, "grains'_slide_from_the_start_A": 0.06, "largest_change_in_a_distance_under_3.5_A_from_the_start_A": 0.15, "guest's_Bader_charge_e": 0.09}, "notes_on_the_results": {"doubts": ["In r²SCAN and PBEsol and LAK this cell or the clean one lacks the second, refined self-consistent run, so their difference is less sure.", "In the transmission's longer slab r²SCAN leaves a force of 0.11 eV/Å on a relaxed atom."]}}, {"guests_per_nm2": 6.19, "guests'_spacing_along_their_rows_and_between_those_A": [3.8, 4.3], "doubts": ["Some of these results are doubtful; see the notes after them."], "results": {"r²SCAN": {"specific_resistance_fOhm_m2": 0.518, "conductance_per_fOhm_m2": 1.061, "perfect_crystal's_ballistic_conductance_per_fOhm_m2": 2.35, "percent_of_channels_reflected": 54.9, "program's_estimate_of_the_k_sum's_error_in_the_conductance_percent": 0.7}, "PBEsol": {"specific_resistance_fOhm_m2": 0.518, "conductance_per_fOhm_m2": 1.058, "perfect_crystal's_ballistic_conductance_per_fOhm_m2": 2.34, "percent_of_channels_reflected": 54.8, "program's_estimate_of_the_k_sum's_error_in_the_conductance_percent": 0.7}, "LAK": {"specific_resistance_fOhm_m2": 0.512, "conductance_per_fOhm_m2": 1.072, "perfect_crystal's_ballistic_conductance_per_fOhm_m2": 2.37, "percent_of_channels_reflected": 54.9, "program's_estimate_of_the_k_sum's_error_in_the_conductance_percent": 0.7}}, "clean_boundary's_specific_resistance_fOhm_m2": {"r²SCAN": 0.309, "PBEsol": 0.317, "LAK": 0.302}, "added_resistance_fOhm_m2": {"r²SCAN": 0.209, "PBEsol": 0.201, "LAK": 0.21}, "added_as_percent_of_the_clean": {"r²SCAN": 68, "PBEsol": 63, "LAK": 70}, "agreement": "All 3 methods with a value have it raise the resistance, by 63% to 70%.", "in_r²SCAN": {"guest's_neighbours_within_1.25_times_its_shortest_bonds_A": {"Rh": [2.3, 2.3, 2.37, 2.42, 2.42, 2.42, 2.42, 2.67, 2.67]}, "widening_over_the_clean_boundary_A": 0.46, "grains'_slide_from_the_start_A": 0.06, "largest_change_in_a_distance_under_3.5_A_from_the_start_A": 0.27, "guest's_Bader_charge_e": 0.04}, "notes_on_the_results": {"doubts": ["In r²SCAN and PBEsol and LAK this cell or the clean one lacks the second, refined self-consistent run, so their difference is less sure."]}}], "the_boundary": {"about": "In r²SCAN, for the clean boundary in the periodic bicrystal. A bond joins atoms within 3.24 Å. An atom is disturbed if its neighbours lie, as a root mean square, over a tenth of the shortest bond from their places in either grain.", "lattice_constants_A": [3.801, 3.801, 3.801], "energy_J_m2": 1.457, "excess_volume_A3_per_A2": 0.38, "repeat's_area_A2": 16.1, "the_boundary's_plane_is": "no mirror or glide plane", "disturbed_atoms_per_nm2": 31.0, "net_bonds_missing_per_nm2": 18.6, "shortest_distances_A": {"bicrystal": {"Rh–Rh": 2.37}, "bulk": {"Rh–Rh": 2.69}}}, "structure_at_6.19_guests_per_nm2": {"guest's_place_among_the_atoms_between_counted_from_0": 11, "repeat_in_the_plane_A": [[3.8006, 0.0, 0.0], [-1.9003, 4.2492, 0.0]], "lower_crystal": {"fills_the_heights_below_A": 3.121, "vectors_A": [[-3.8006, 0.0, 0.0], [-1.9003, -4.2492, 0.0], [-1.9003, -1.6997, 0.8498]], "atoms_A": [["Rh", 0.95, 3.414, 6.945]]}, "atoms_between_A": [["Rh", 0.95, 1.721, 3.542], ["Rh", 2.85, 0.015, 4.397], ["Rh", -0.951, 2.565, 5.247], ["Rh", 0.95, 0.874, 6.081], ["Rh", 0.95, 3.421, 6.94], ["Rh", 2.85, 1.715, 7.807], ["Rh", 0.95, 0.019, 8.63], ["Rh", 0.95, 2.571, 9.493], ["Rh", 2.85, 0.836, 10.318], ["Rh", -0.951, 3.402, 11.229], ["Rh", 0.95, 1.691, 12.017], ["P", -0.951, 2.438, 13.312], ["Rh", 2.85, 0.066, 13.312], ["Rh", 0.95, 1.691, 14.608], ["Rh", -0.951, 3.402, 15.396], ["Rh", 2.85, 0.836, 16.307], ["Rh", 0.95, 2.571, 17.132], ["Rh", 0.95, 0.019, 17.995], ["Rh", 2.85, 1.715, 18.818], ["Rh", 0.95, 3.421, 19.685], ["Rh", 0.95, 0.874, 20.544], ["Rh", -0.951, 2.565, 21.378], ["Rh", 2.85, 0.016, 22.228], ["Rh", 0.95, 1.721, 23.083]], "upper_crystal": {"fills_the_heights_above_A": 23.504, "vectors_A": [[3.8006, 0.0, 0.0], [1.9003, 4.2492, 0.0], [1.9003, 1.6997, 0.8498]], "atoms_A": [["Rh", 0.95, 0.865, 20.53]]}}, "run_times": ["r²SCAN relaxation between two leads, in our DFT code, 2 runs (39 to 40 atoms): 35 to 54 s each on 16 vCPUs (AMD EPYC).", "r²SCAN relaxation of a bicrystal and its third vector, in our DFT code (151 atoms): 281 s on 32 vCPUs (AMD EPYC).", "r²SCAN relaxation of a bicrystal and its third vector, in our DFT code (150 atoms): 17 s on one H200.", "r²SCAN relaxation between two leads, in our DFT code, 2 runs (79 to 196 atoms): 98 to 492 s each on 32 vCPUs (AMD EPYC).", "r²SCAN transmission in our DFT code (296 atoms): 448 s on one H100.", "PBEsol transmission in our DFT code (296 atoms): 349 s on one H100.", "LAK transmission in our DFT code (296 atoms): 562 s on one H100.", "r²SCAN transmission in our DFT code, 2 runs (59 to 60 atoms): 372 to 1,346 s each on 16 vCPUs (AMD EPYC).", "PBEsol transmission in our DFT code, 2 runs (59 to 60 atoms): 280 to 535 s each on 16 vCPUs (AMD EPYC).", "LAK transmission in our DFT code, 2 runs (59 to 60 atoms): 400 to 1,416 s each on 16 vCPUs (AMD EPYC, Intel Xeon).", "r²SCAN relaxation of a bicrystal and its third vector, in our DFT code, 4 runs (30 to 61 atoms): 33 to 123 s each on 16 vCPUs (AMD EPYC).", "r²SCAN transmission in our DFT code (119 atoms): 791 s on 32 vCPUs (AMD EPYC).", "PBEsol transmission in our DFT code (119 atoms): 846 s on 32 vCPUs (AMD EPYC).", "LAK transmission in our DFT code (119 atoms): 2,825 s on 32 vCPUs (Intel Xeon)."]}